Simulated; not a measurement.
{"formula": "ZnMoTeO6", "space_group": "P2_12_12", "property": "point defect", "of": {"defect": "Te on Mo's site"}, "method": {"name": "r²SCAN+rVV10 supercell at one k-point, searched from several starting structures in PBEsol, relaxed in VASP, given its energies by single points in our DFT code, corrected for its size, and set against HSE06's band edges", "program": "VASP 6.6.1 for the supercells' structures, with our DFT code for their energies, our DFT code for the band edges and the permittivity, and pydefect 0.10.1 for the correction", "known_error": "This sort of defect wasn't checked systematically, but donors' levels deeper than 0.1 eV were 0.4 eV from measured ones on average, and anion vacancies' 0.6 eV; formation energies were 0.5 eV off for Schottky and Frenkel pairs, nearly all in halides, and a like calculation of neutral oxygen vacancies was 0.8 eV off. All those tests but the oxygen vacancies' had VASP's energies for the supercells, and not our DFT code's. The cells weren't relaxed again in our DFT code, which would usually change the energies only slightly. A capture's relaxation and emission peak are more sensitive to that."}, "notes": ["Charges from +2 to −2 were calculated, in a supercell of 72 atoms whose images lie 10.3 Å apart. There, at one mean-value k-point, away from Γ, VASP relaxed 19 defect structures with PBEsol, and then, with r²SCAN+rVV10, the best at each charge that the defect held. A relaxation stops, often at its first step in the second functional, once it is predicted to gain under 4 meV more in the first or 8 meV in the second, and that gain is counted. One that runs out of steps may have up to 50 meV left. The size correction (after Kumagai and Oba) uses a static permittivity of 7 to 23 by axis.", "The remaining notes are on the crystal's structure and ground state.", "In a wide-gap oxide of Ti, V, Nb, Ta, Mo or W, the gap in r²SCAN+rVV10 is typically 0 to 15% below the measured edge of absorption, by our tests."], "values": {"host_band_gap_eV": 4.13, "stable_charges": [2, 0, -2], "transition_levels": [{"charges": "+2/0", "above_valence_band_eV": 0.92, "below_conduction_band_eV": 3.21}, {"charges": "0/-2", "above_valence_band_eV": 2.68, "below_conduction_band_eV": 1.45}], "formation_energy_with_fermi_level_at_valence_band_top_eV": {"+2": null, "0": 1.33, "-1": 4.3, "-2": 6.69}, "formation_energy_with_fermi_level_in_mid_gap_eV": 1.33, "growth_for_these_energies": {"favours_the_defect": "most", "chemical_potentials_from_elements_at_0_K_eV": {"Te": -1.16, "Mo": -5.29}, "in_equilibrium_with": ["the phases into which the crystal would decompose, in its place", "O₂ gas at 1000 K and 1 bar", "solid TeO₂ from the Materials Project", "solid ZnMoO₄ from the Materials Project", "solid Zn₂Te₃O₈ from the Materials Project"]}, "opposite_growth": {"chemical_potentials_from_elements_at_0_K_eV": {"Te": 0.0, "Mo": -3.38}, "in_equilibrium_with": ["the phases into which the crystal would decompose, in its place", "elemental Te", "solid TeO₂ from the Materials Project", "solid MoTe₂O₇ from the Materials Project"], "adds_to_formation_energy_eV": 0.75}}, "structure": {"cell": {"a": 5.019, "b": 5.241, "c": 8.812}, "sites": [["Zn", "2a", 0, 0, 0.0237], ["Mo", "2b", 0, 0.5, 0.6892], ["Te", "2b", 0, 0.5, 0.2478], ["O", "4c", 0.1523, 0.2845, 0.5721], ["O", "4c", 0.2238, 0.6745, 0.1072], ["O", "4c", 0.2367, 0.1772, 0.2068]], "relaxed_in": "r²SCAN+rVV10", "starting_structure": "a measured one from the Crystallography Open Database"}, "ground_state": {"method": "r²SCAN+rVV10", "program": "our DFT code", "energy_above_hull_meV_per_atom": 13, "magnetic_order": "none"}, "notes_on_the_results": {"notes": ["Aligned by the mean electrostatic potential, HSE06's valence-band top lies 0.55 eV below r²SCAN+rVV10's, and its conduction-band bottom 0.33 eV above r²SCAN+rVV10's, whose gap is 3.25 eV with the supercell's settings. These values leave out spin–orbit coupling, which narrows the ground state's gap by 0.03 eV. Unless it is said below, a deep level stays put while those edges move, so its depth changes by that edge's shift.", "The formation energies and levels are from single points in our DFT code with r²SCAN+rVV10, at the same k-point, on the structures that VASP relaxed: the perfect cell's and the defect's at charges of +2, +1, 0, −1 and −2, and also as the trapped hole distorts it. The elements' energies are our DFT code's too, as the chemical potentials are. The structures, the spins, the orbitals that decide which states count and the relaxation that follows a capture are VASP's. So are r²SCAN's own gap and band edges above, and the energy by which the perfect crystal traps a carrier, which therefore compares only roughly with the energies here.", "The level (+2/0) takes more than one electron at once (negative U), and there the charge +1 lies 0.24 eV higher with its hole self-trapped (and its self-interaction taken out). The level (0/−2) takes more than one electron at once (negative U), and there the charge −1 lies 0.29 eV higher.", "At a charge of 0, it has 4 O at 1.79 to 1.86 Å, where Mo had 4 O at 1.71 to 1.86 Å. At a charge of +2, it has 4 O at 1.78 to 1.92 Å, where Mo had 4 O at 1.71 to 1.86 Å, and lies 0.4 Å off the site, and 3 O atoms have moved 0.7 to 0.9 Å off their sites. At a charge of −2, it has 4 O at 1.94 to 2.00 Å, where Mo had 4 O at 1.71 to 1.86 Å, and lies 0.3 Å off the site, and 2 O atoms have moved 0.9 to 1.0 Å off their sites.", "These energies put the crystal 13 meV per atom above its competing phases of other formulas, which is within the functional's error, so it is taken as level with them, which narrows the chemical potentials' range or fixes them.", "With the Fermi level at the valence-band top, the formation energy is 0.65 eV at a charge of +1. By these runs that charge is never stable.", "O₂ is taken as no richer than at 1000 K and 1 bar, and all else is at 0 K. With the Fermi level near enough to the valence-band top, or less than 0.78 eV below the conduction-band bottom, its energy is below zero, so it would form until it had pushed the Fermi level back.", "By this method, but for the move of the valence-band top to HSE06's, the last hole at a charge of +2 is bound hardly more deeply, if at all, than one that traps itself in the perfect crystal, which gains 0.52 eV with its self-interaction avoided. So it may belong or pass to the host, and that charge may not be stable. An electron that might trap itself beside it wasn't sought. This Te has no valence electron left to give once the defect's charge is 0, so at +2 the further holes are on the host's atoms. Only the nearest neighbours are listed, so longer bonds may be left out. In such a compound of Mo, HSE06's gap may be too wide as well as too narrow, and the levels' depths err with it. The edges' error also passes into the formation energies of charged states, and of those with a shallow or localised carrier.", "At one or more charges, the potentials at the distant atoms, on which the correction for the supercell's size is aligned, disagree among themselves. So that correction is unusually uncertain there, and the values that it's likeliest to spoil aren't given.", "With two or more holes, this defect may have a lower structure than the search found, since the atoms around it can then bond or move in more ways than were tried. So the values that this is likeliest to change aren't given, and the others are for the structures that were found."]}, "run_times": {"this_property": ["Our DFT code, r²SCAN single point, 2 runs (18 atoms): 11 s (48 k-points) and 30 s (150 k-points) on 4 vCPUs (Intel Xeon 6975P-C).", "Our DFT code, r²SCAN single point with band energies (18 atoms, 48 k-points, bands at 71 k-points): 10 s on 16 vCPUs (AMD EPYC).", "Our DFT code, r²SCAN single point with band energies, 3 runs (18 atoms): from 12 s (48 k-points, bands at 17 k-points) to 40 s (48 k-points, bands at 46 k-points) on 4 vCPUs (Intel Xeon), summing to 71 s.", "Our DFT code, HSE06 single point with band energies (18 atoms, 24 k-points, bands at 7 k-points): 1.7 min on 16 vCPUs (AMD EPYC).", "Our DFT code, r²SCAN DFPT Γ-point phonons, permittivity and Born charges with their ground state (18 atoms, 48 k-points, further k-points of its own for the field's response): 4.5 min on 4 vCPUs (Intel Xeon Platinum 8488C).", "pydefect, finite-size charge corrections, 26 runs: 2 to 5 s each on 4 vCPUs, summing to 62 s.", "Our DFT code, r²SCAN+rVV10 single point, 7 runs (72 atoms, 1 k-point): from 24 s to 5.3 min on 4 vCPUs (Intel Xeon), summing to 8.9 min.", "Our DFT code, r²SCAN+rVV10 single point with band energies, 2 runs (18 atoms, 72 k-points): 29 s (bands at 14 k-points) and 4.1 min (bands at 4 k-points) on 4 vCPUs (Intel Xeon).", "Its runs, timed or not, include those on the perfect crystal, and any on an element, but not those behind its hull of competing phases."]}}